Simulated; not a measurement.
{"formula": "Cs2MnV2O6Br2", "space_group": "Cmm2", "property": "band gap and magnetic moments under pressure", "method": {"name": "r²SCAN+U (U = 1.7 eV on Mn and 1 eV on V), from cells of slightly less and more volume with the shape and atoms relaxed, at 0 K", "program": "dft", "known_error": "In our tests of r²SCAN on nine mostly stiff crystals without moments, the gap's dE/d ln V was on average 1.0 eV from the measured one and its dE/dP 7 meV per GPa, though a soft crystal's error per GPa can be many times that, and those tests say nothing of a magnet's slopes."}, "notes": ["The remaining notes are on the crystal's structure and ground state.", "In our tests on oxides of divalent Mn or Ni, the gap in r²SCAN with a U was mostly too narrow, by up to 1.8 eV.", "r²SCAN+U can choose the wrong magnetic order, or give one to a crystal that really has none."], "caution": "Some of these results are doubtful; see the notes after them.", "values": {"gap_slope_with_pressure_meV_per_GPa": -127, "gap_slope_with_log_volume_eV": 2.3, "least_direct_gap_slope_with_log_volume_eV": 2.18, "log_moment_slope_with_log_volume": 0.11, "hydrostatic_bulk_modulus_GPa": 18.1}, "structure": {"cell": {"a": 5.671, "b": 17.862, "c": 5.724}, "sites": [["Cs", "4e", 0, 0.3656, 0], ["Mn", "2a", 0, 0, 0.467], ["V", "4e", 0, 0.1999, 0.4943], ["O", "4c", 0.25, 0.25, 0.3833], ["O", "4e", 0, 0.1117, 0.3972], ["O", "4e", 0, 0.2018, 0.7769], ["Br", "2a", 0, 0, 0.9275], ["Br", "2b", 0, 0.5, 0.4745]], "relaxed_in": "r²SCAN+U (U = 1.7 eV on Mn and 1 eV on V)", "starting_structure": "a calculated one from the Materials Project"}, "ground_state": {"method": "r²SCAN+U", "program": "dft", "energy_above_hull_meV_per_atom": 11, "band_gap_eV": 2.24, "magnetic_order": "antiferromagnetic"}, "notes_on_the_results": {"notes": ["With 2% less and more volume (steps of 0.02 in ln V), and the shape and atoms relaxed, in the same magnetic order, the pressure changes by +0.41 and −0.31 GPa, which is a bulk modulus of 18.1 GPa. Each 1% of volume changes a by 0.12%, b by −0.17% and c by 1.05%.", "The r²SCAN+U gap changes by −46 meV when squeezed and by +46 meV when stretched, so dE/d ln V is 2.30 eV and dE/dP is −127.1 meV per GPa.", "The least direct gap changes by −43 meV when squeezed and by +44 meV when stretched, so its dE/d ln V is 2.18 eV and its dE/dP is −120.7 meV per GPa.", "The integral of the spin density's size, which is 0.38 μB per atom, changes by −0.22% when squeezed and by +0.21% when stretched, so d ln m/d ln V is 0.11.", "Its elastic constants give a hydrostatic bulk modulus of 17.0 GPa instead, so the modulus and any slopes are rough."]}, "run_times": {"this_property": ["r²SCAN+U relaxation in a fixed cell, 9 runs (26 atoms, 75 k-points, spin-polarised): from 88 s (4 steps) to 2.0 min (6 steps) on 16 vCPUs (AMD EPYC), summing to 16 min.", "r²SCAN+U single point with band energies, 3 runs (26 atoms, 75 k-points, bands at 52 k-points, spin-polarised): 84 to 97 s each on 16 vCPUs (AMD EPYC), summing to 4.5 min.", "Together these used 5.4 vCPU-hours."]}}